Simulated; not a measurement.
{"step": "CHCCC* → CHC* + C2*", "face": "Mo(110)", "about": "Part of a network of reactions for the thermal atomic layer deposition of Mo on itself. The slab was cut from the crystal at rev-vdW-DF2's lattice (a = 3.149 Å), and is 6.7 Å thick, with its lowest 50% of atoms held. In rev-vdW-DF2's tests of this slab with Cl, CO and an adatom, a finer k-mesh than the energies' moved an energy of adsorption by up to 0.03 eV (1.5%), a wider cell (where the site was the same) by 0.02 eV (0.8%), and more held layers by 0.02 eV (0.9%), where the percentages are of those energies' mean size. ", "method": "Plane-wave PAW DFT in our DFT code. rev-vdW-DF2 made the structures and vibrations, from starts that learned potentials proposed, and r²SCAN+rVV10, optB88-vdW and RPBE are single points on those structures. optB88-vdW is close kin to rev-vdW-DF2, so their agreement shows little, and RPBE has no dispersion, so it binds large fragments too weakly. A star marks what is adsorbed. Each fragment is alone in its cell on a clean face, where a film that grows is crowded and rough. Energies are electronic, with no zero-point energy unless they say so. The slab is Mo64, with its lowest 32 atoms held, in a cell of 1.12 nm² by 22.5 Å, with a dipole correction. Its k-mesh is 2×2 shifted for structures and 3×3 for energies, which are extrapolated from a Gaussian smearing of 0.2 eV. Each energy had a search for lower electronic states. rev-vdW-DF2's also tested for a magnet, and the other methods have spin only where it found one. Wavenumbers are with the slab held still, so by the reduced mass the stretch of a bond to one of its atoms is too low, by up to about half where that atom is much the lighter. Reactants and products are each at their lowest found, and apart, from runs that aren't among those timed here. Atoms count as bonded within 1.22 times the sum of their covalent radii plus 0.1 Å, and hollows of different stacking aren't told apart.", "search": "The learned potential PET-MAD began 18 scans and 40 guesses with the bonds half made, and refined the lowest, which it also tried at 24 other places. Another learned potential climbed from 32 copies of the lowest tops. DFT tried 1 of the lowest paths, and a lower one may exist. Moves between sites and conformers are taken to be faster than the step. One calculator jumped between all these structures, which is the likely cause of any warning on its trajectory's energy.", "known_errors": ["Against 15 barriers of small molecules on Ru, Rh, Ir and NiAl, derived from measurements (three are those of functionals that match molecular beams, one of them RPBE), the mean absolute error was 0.41 eV (46% of the mean size) in rev-vdW-DF2, 0.50 (55%) in r²SCAN+rVV10, 0.35 (39%) in optB88-vdW and 0.16 (18%) in RPBE. On average rev-vdW-DF2 put the 7 from the gas 0.56 eV (77%) too low, the 5 splittings on the surface 0.29 eV (31%) too low and the 3 recombinations 0.28 eV (22%) too high. In rev-vdW-DF2, 29 differences between them of over 0.2 eV (0.87 on average) were 58% off, and 86% had the right sign. So rev-vdW-DF2 missed our pass mark (0.2 eV and 25%, with differences under 50% off and 85% right in sign). RPBE met it. Trends between faces are barely tested. No measured case had a halogen, a precursor or a large ligand, or was on Mo or a silicide.", "A random 162 steps were searched again on PET-MAD alone, about three times as hard and from another seed. In rev-vdW-DF2 its top was over 0.1 eV lower (about 14% of a typical barrier) in 24, and that much higher in 11. Only 10 of the lower ones were converged saddles that lead to the products, and those were at most 0.5 eV lower.", "As a test of the program alone, VASP made r²SCAN+rVV10 single points on the same structures for 1099 steps of smaller fragments without spin. Its barriers differed from our DFT code's by a mean 0.004 eV (0.6% of their mean size), and by at most 0.03."], "outcome": "The top is a saddle that was converged on DFT's forces, with a negative curvature along its mode. DFT relaxations from its two sides gave the structures before and after it. Those could stop at 0.05 eV/Å, so either may be a shelf and no true minimum.", "top_above_the_reactants_eV": {"rev-vdW-DF2": 0.56, "r²SCAN+rVV10": 0.61, "optB88-vdW": 0.56, "RPBE": 0.57, "range": "0.05 eV, 9% of their mean size (0.05 eV without RPBE)"}, "reaction_energy_eV": {"rev-vdW-DF2": -0.93, "r²SCAN+rVV10": -1.02, "optB88-vdW": -0.99, "RPBE": -0.98, "range": "0.09 eV, 9% of their mean size (0.09 eV without RPBE)", "signs": "agree"}, "rates": {"about": "By transition-state theory, at kT/h over the highest in free energy of the top and the two sides, with no tunnelling, diffusion or count of equivalent paths. Where two fragments meet, a constant is per site, and is to be multiplied by both coverages. The adsorbate's atoms vibrate harmonically on a rigid slab, with imaginary modes and those under 50 cm⁻¹ raised to that, which understates the entropy of what is loosely bound.", "°C": [200, 300, 400], "forward": {"rev-vdW-DF2_zero_point_change_to_the_top_eV": -0.04, "rev-vdW-DF2_prefactor_over_the_top_at_300_°C_per_s": "7.3e+12", "log10_rate_constant_per_s": {"rev-vdW-DF2": [7.3, 8.3, 9.0], "r²SCAN+rVV10": [6.8, 7.9, 8.7], "optB88-vdW": [7.4, 8.4, 9.1], "RPBE": [7.2, 8.2, 9.0], "range": [0.6, 0.5, 0.4], "range_without_RPBE": [0.6, 0.5, 0.4]}}, "backward": {"rev-vdW-DF2_zero_point_change_to_the_top_eV": -0.04, "rev-vdW-DF2_prefactor_over_the_top_at_300_°C_per_s": "9.3e+12", "log10_rate_constant_per_s": {"rev-vdW-DF2": [-2.6, 0.2, 2.1], "r²SCAN+rVV10": [-4.0, -1.0, 1.1], "optB88-vdW": [-3.1, -0.3, 1.7], "RPBE": [-3.2, -0.3, 1.7], "range": [1.4, 1.2, 1.0], "range_without_RPBE": [1.4, 1.2, 1.0]}}}, "in_rev-vdW-DF2": {"apart": {"CHCCC*": "C to 3 Mo (×4)", "CHC*": "C to 3 Mo (×2)", "C2*": "C to 3 Mo (×2)"}, "along_the_path": {"before": {"eV_against_the_top_on_the_structures_mesh": -0.59, "parting_C2–C3_Å": 1.42, "bonded": "C to 3 Mo (×4)"}, "top": {"eV_against_the_top_on_the_structures_mesh": 0.0, "parting_C2–C3_Å": 1.91, "bonded": "C to 3 Mo (×4)"}, "after": {"eV_against_the_top_on_the_structures_mesh": -0.23, "parting_C2–C3_Å": 2.4, "bonded": "C to 3 Mo (×4)"}}, "at_the_top": {"bonds_to_the_slab_Å": {"C1–Mo(s)": [2.06, 2.19, 2.22], "C2–Mo(s)": [2.13, 2.24, 2.29], "C3–Mo(s)": [2.05, 2.19, 2.24], "C4–Mo(s)": [2.2, 2.29, 2.31]}, "own_bonds_Å": {"C1–C2": 1.36, "C2–C3": 1.91, "C3–C4": 1.41, "C4–H5": 1.1}, "bader_charge_e": -2.38, "bader_charges_e": {"C1": -0.7, "C2": -0.55, "C3": -0.64, "C4": -0.57, "H5": 0.08}, "work_function_eV": {"clean": 4.84, "with_it": 4.84}, "d_band_centre_of_the_bonded_atoms_when_clean_eV": -0.21, "largest_move_of_a_slab_atom_Å": 0.22, "wavenumbers_cm-1": "366i 316 342 394 410 416 443 470 477 534 738 939 1208 1320 2952", "structure_Å": "C1 0.00 0.00 1.39; C2 1.09 -0.80 1.48; C3 0.87 -2.69 1.40; C4 1.99 -3.51 1.58; H5 2.38 -3.75 2.58; Mo(s) -0.50 -1.78 0.16; Mo(s) -1.36 0.88 0.11; Mo(s) 1.47 0.86 0.02; Mo(s) 2.47 -1.74 0.16; Mo(s) 0.55 -4.36 0.03; Mo(s) 3.32 -4.37 0.06"}}, "run_times": ["a search for a fragment's poses with the learned potential PET-MAD (69 atoms): 203 s on 16 vCPUs (AMD EPYC).", "a search for a step's saddles with the learned potential PET-MAD (69 atoms): 1,137 s on 16 vCPUs (Intel Xeon).", "rev-vdW-DF2 search for a saddle and its ends in our DFT code, with the learned potential PET-MAD choosing the steps (69 atoms): 322 s on 16 vCPUs (Intel Xeon).", "rev-vdW-DF2 relaxation of a slab in our DFT code (64 atoms): 29 s on 16 vCPUs (AMD EPYC).", "rev-vdW-DF2 single point on a slab in our DFT code, with a search for lower electronic states, 3 runs (64 to 69 atoms): 19 to 705 s each on 16 vCPUs (AMD EPYC, Intel Xeon).", "r²SCAN+rVV10 single point on a slab in our DFT code, with a search for lower electronic states, 2 runs (64 to 69 atoms): 123 to 162 s each on 16 vCPUs (AMD EPYC).", "optB88-vdW single point on a slab in our DFT code, with a search for lower electronic states, 2 runs (64 to 69 atoms): 37 to 73 s each on 16 vCPUs (AMD EPYC, Intel Xeon).", "RPBE single point on a slab in our DFT code, with a search for lower electronic states, 2 runs (64 to 69 atoms): 32 to 43 s each on 16 vCPUs (AMD EPYC).", "searches for saddles and their ends with a learned potential, and not DFT (69 atoms): 13 s on one shared H100.", "rev-vdW-DF2 force constants of an adsorbate by finite differences in our DFT code (69 atoms): 741 s on 16 vCPUs (Intel Xeon)."]}